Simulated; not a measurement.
{"formula": "GaRh2O6", "space_group": "P4_2/mnm", "property": "band gap", "method": {"name": "HSE06, without phonons or spin–orbit coupling", "program": "dft", "known_error": "In our tests HSE06 left no gap in two magnets that are measured to have one of about 1 eV or more."}, "notes": ["The calculation keeps the crystal's symmetry, so it could miss a gap that needs orbitals or charges to order, or atoms to pair.", "Spin–orbit coupling, which is left out, can open a gap in a partly filled 4d or 5d shell.", "An atomic sphere holds only a third to three quarters of a 4d or 5d ion's spin.", "The remaining notes are on the crystal's structure and ground state.", "Without a U, r²SCAN can turn an insulating oxide or halide with moments into a metal.", "r²SCAN can give a metal moments that are too large, or that the real one lacks, and can choose the wrong order."], "caution": "The crystal's structure or ground state is in some doubt; see the notes after the results.", "values": {"band_gap_eV": 0.0, "sizes_of_the_largest_moments_within_atomic_spheres_μB": {"Rh": 0.67, "O": 0.24}}, "structure": {"cell": {"a": 4.483, "c": 9.175}, "sites": [["Ga", "2a", 0, 0, 0], ["Rh", "4e", 0, 0, 0.3322], ["O", "4f", 0.3071, 0.3071, 0], ["O", "8j", 0.3047, 0.3047, 0.3343]], "relaxed_in": "r²SCAN", "starting_structure": "a calculated one from the Alexandria database"}, "ground_state": {"method": "r²SCAN", "program": "dft", "energy_above_hull_meV_per_atom": 54, "band_gap_eV": 0.0, "magnetic_order": "antiferromagnetic"}, "notes_on_the_results": {"notes": ["The bands touch, cross or nearly do, so any gap is under 0.05 eV.", "The band edges aren't followed once the gap has closed, so how far the bands overlap or have crossed is unknown.", "The remaining notes are on the crystal's structure and ground state.", "The ground state leaves out spin–orbit coupling, which is strong on Rh, and can change or remove the moments, and with them the order and any gap."]}, "run_times": {"this_property": ["HSE06 single point with band energies, 2 runs (36 atoms, 54 k-points, bands at 11 k-points, spin-polarised): 93 s to 1.8 min each on 32 vCPUs (AMD EPYC).", "PBEsol+U single point, 6 runs (36 atoms, 8 k-points, spin-polarised): 9 to 16 s each on 4 vCPUs (Intel Xeon), summing to 80 s.", "PBEsol+U search for the lowest filling of the orbitals (36 atoms, 8 k-points, spin-polarised, light settings): 37 s on 4 vCPUs (Intel Xeon).", "Together these used 1.9 vCPU-hours."]}}